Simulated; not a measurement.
{"formula": "Sc2Mg", "space_group": "I4/mmm", "property": "optical response and colour of a metal", "method": {"name": "r²SCAN", "program": "dft", "known_error": "In our tests on 21 metals, its reflectance near 633 nm missed the measured one by 4 percentage points in the median, but by 19 to 28 in copper, TiN and AuAl₂, and in an earlier test by 38 in VN."}, "notes": ["The spectrum is that of independent particles, without local fields or spin–orbit coupling. The free electrons' damping isn't calculated, but taken as 0.1 eV. The transitions between bands are smeared by 0.1 eV, and their lifetimes, which would smooth peaks and dips, are left out.", "A reflectance is a flat surface's at normal incidence, and the colour is that of its mirror reflection in daylight. They and ε are means over polarisations. The film is free-standing and has that mean ε, and the sunlight is AM1.5G. The sphere is far smaller than the wavelength, and a value for a range is a mean over photon energy. The dip is the lowest clear local minimum from 390 to 750 nm, and its place is only rough.", "These are the figures of the magnetic order that is given, and can change much with that order. The plasma energy and colour can be far off if the moments are false.", "The lowest plasmon is taken as the first energy at which ε₁ rises through zero with an ε₂ under 2, or under 5 if that zero is sharp. The strongest peak of energy loss can lie far higher. Over 8 eV ε₁ often grazes zero, so the plasmon can be many eV wide, and another zero could have counted. Its energy hasn't been tested against measurement.", "The remaining notes are on the crystal's structure and ground state.", "r²SCAN can give a metal moments that are too large, or that the real one lacks, and can choose the wrong order."], "values": {"unscreened_plasma_energy_of_free_electrons_eV": 3.33, "least_unscreened_plasma_energy_over_polarisations_eV": 2.64, "polarisation_of_plasmon_and_onset": "across c", "lowest_plasmon_eV": 12.37, "interband_onset_eV": null, "reflectance_percent": {"450 nm": 56, "550 nm": 60, "633 nm": 57, "650 nm": 56}, "permittivity_at_633_nm": {"ε1": -2.3, "ε2": 21}, "dip_in_reflectance": {"wavelength_nm": 400, "reflectance_percent": 42}, "interband_ε2": {"0.5 eV": 52, "0.75 eV": 41, "1 eV": 28, "1.25 eV": 22, "1.5 eV": 22, "2 eV": 21, "3 eV": 7.3, "5 eV": 4.8}, "plasmonic_quality_−ε1/ε2_at_633_nm": 0.11, "colour_CIELAB": {"L*": 82, "a*": -3, "b*": 4, "C*": 5}, "sunlight_absorbed_by_an_opaque_piece_percent": 41, "daylight_through_a_10_nm_film_percent": 26, "width_of_hyperbolic_range_eV": 0.0, "absorption_of_a_small_sphere_in_water_um2_per_um3": {"400 to 700 nm": 24, "700 to 1350 nm": 6.1}, "mean_interband_ε2_from_800_to_2500_nm": 32}, "structure": {"cell": {"a": 3.318, "c": 13.139}, "sites": [["Sc", "4e", 0, 0, 0.3334], ["Mg", "2a", 0, 0, 0]], "relaxed_in": "r²SCAN", "starting_structure": "a calculated one from the Alexandria database"}, "ground_state": {"method": "r²SCAN", "program": "dft", "energy_above_hull_meV_per_atom": 0, "magnetic_order": "ferromagnetic"}, "notes_on_the_results": {"notes": ["The free electrons' plasma energy is 3.33 eV (3.6 across c and 2.6 along c). The plasmon is given for light polarised across c, where the crystal conducts best. That polarisation's ε₁ first rises through zero at 1.26 eV, but with an ε₂ of 20 that is too damped to count as a plasmon. The lowest zero that is sharp, or has little loss, is the plasmon at 12.37 eV.", "Up to 8 eV, the mean ε₂ of the transitions between bands has local peaks of 53 at 0.5 eV and 9.5 at 5.5 eV. For light polarised across c, the ε₂ of the transitions between bands is already over 1 at 0.3 eV, the lowest energy that is looked at, so no onset is given. A clear window, in which it stays under 1 just above the plasmon, is looked for only where the plasmon lies under 5 eV.", "At 633 nm, depending on the polarisation, it reflects 56% across c and 59% along c, a contrast of 3 points.", "Between 0.5 and 5 eV, a small sphere of it in water absorbs with its most prominent peak at 4.23 eV, where its cross-section for each volume is 103 μm² per μm³ and ε is −2.2 + 3.5i for the polarisation that absorbs most. The sphere's plasmon needs ε₁ near −3.5 and a small ε₂.", "From 4.63 eV to 5.02 eV, ε₁ is negative for one polarisation and positive for another, and that is the widest of several such stretches. But to count as hyperbolic it has to be larger in size than ε₂ in both, and no such range is 0.05 eV wide. Within that stretch it comes nearest at 4.74 eV, where ε is 0.84 + 2.9i across c and −1.1 + 3.7i along c."]}, "run_times": {"this_property": ["r²SCAN single point with independent-particle optics (3 atoms, 3,200 k-points, 1,600-point k-mesh for the optics, 48 bands, k·p interpolation between the k-points, spin-polarised): 52 s on 4 vCPUs (AMD EPYC)."]}}